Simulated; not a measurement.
{"formula": "CaAu3Sn2", "space_group": "C2/m", "property": "relaxed structure and formation energy", "method": {"name": "r²SCAN", "program": "dft", "known_error": "On alloys and other crystals with few anions or none in our tests, it missed measured formation enthalpies by 0.05 eV per atom and volumes by 1.5% on average. Its competing phases and elements may have used any of our builds. Put on one zero, their energies agreed within 0.13 meV per atom in nine of ten, but about one magnetic run in fifty ended in another state."}, "notes": ["The values with spin–orbit coupling rest on a further run, with no atom moved. All the others leave it out.", "The hull is built from a list of measured and predicted phases of these elements, in the same method. Most of those were relaxed by a learned potential and then loosely by DFT, which in a few left the potential's cell as it was.", "In our tests the cohesive energies of 22 transition metals missed by 0.4 eV per atom on average, and a compound carries its elements' errors in proportion.", "The states at the Fermi level are averaged over about 0.1 eV.", "A label such as Au1 counts that element's sites, in the structure's order.", "The formation energy is relative to fcc Ca, fcc Au and grey Sn.", "Our list of phases has no other structure of this formula, so none was compared.", "r²SCAN puts grey tin, the reference for Sn, about 0.1 eV per atom too far below white tin, the metal (against the real difference in Mehl et al., arXiv:2010.07168). So a metal's formation energy can be about 0.1 eV too high for each Sn atom, as our fit to measured intermetallics also finds, with a wide scatter. That changes its energy above the hull only where elemental Sn is a competing phase."], "structure": {"cell": {"a": 17.119, "b": 4.679, "c": 6.871, "beta": 105.42}, "sites": [["Ca", "4i", 0.1208, 0, 0.1637], ["Au", "4i", 0.0674, 0, 0.6842], ["Au", "4i", 0.3083, 0, 0.0699], ["Au", "4i", 0.3627, 0, 0.5032], ["Sn", "4i", 0.2299, 0, 0.675], ["Sn", "4i", 0.4874, 0, 0.2094]], "relaxed_in": "r²SCAN", "before_relaxation": {"source": "a calculated one from the Alexandria database", "space_group": "C2/m", "cell": {"a": 17.158, "b": 4.764, "c": 6.878, "beta": 103.88}, "sites": [["Ca", "4i", 0.1201, 0, 0.162], ["Au", "4i", 0.0664, 0, 0.679], ["Au", "4i", 0.3059, 0, 0.0733], ["Au", "4i", 0.3655, 0, 0.5069], ["Sn", "4i", 0.2303, 0, 0.6756], ["Sn", "4i", 0.4855, 0, 0.2076]]}}, "values": {"formation_energy_eV_per_atom": -0.445, "energy_above_hull_meV_per_atom": 24, "cohesive_energy_eV_per_atom": 3.59, "band_gap_eV": 0.0, "states_at_fermi_level_per_eV_per_atom": 0.31, "unenhanced_sommerfeld_coefficient_mJ_per_K2_per_mol_of_atoms": 0.73, "density_g_per_cm3": 10.87, "volume_Å3_per_atom": 22.11, "magnetic_order": "none", "formation_energy_with_spin_orbit_eV_per_atom": -0.445, "band_gap_with_spin_orbit_eV": 0.0, "states_at_fermi_level_with_spin_orbit_per_eV_per_atom": 0.31, "dimensions_of_bonding": 3, "is_polar": false, "nearest_neighbours_Å": {"Au–Sn": 2.69, "Ca–Au": 3.18}, "neighbours": {"Ca": "7 Au at 3.18 to 3.64 Å and 7 Sn at 3.34 to 3.60 Å [1 more Sn at 4.25 Å]", "Au1": "3 Sn (2 at 2.69 and 1 at 2.80 Å), 5 Au (1 at 2.94, 2 at 3.06 and 2 at 3.31 Å) and 2 Ca at 3.18 and 3.64 Å", "Au2": "4 Sn (1 at 2.69, 1 at 2.96 and 2 at 3.10 Å), 5 Au (1 at 2.87, 2 at 3.06 and 2 at 3.31 Å) and 3 Ca (2 at 3.25 and 1 at 3.44 Å)", "Au3": "5 Sn (4 at 2.79 to 2.91 and 1 at 3.30 Å), 3 Au (1 at 2.87 and 2 at 3.06 Å) and 2 Ca at 3.23 Å", "Sn1": "7 Au at 2.69 to 3.10 Å and 3 Ca (2 at 3.42 and 1 at 3.51 Å)", "Sn2": "5 Au at 2.69 to 3.30 Å, 1 Sn at 3.02 Å and 4 Ca (2 at 3.34 and 2 at 3.60 Å)"}, "lowest_mixture_of_other_formulas": [{"formula": "Ca4Au10Sn3", "space_group": "Cmce", "share_of_atoms": 0.405, "formation_energy_eV_per_atom": -0.61, "structure_is_by_analogy": true}, {"formula": "AuSn", "space_group": "P6_3/mmc", "share_of_atoms": 0.381, "formation_energy_eV_per_atom": -0.13, "structure_is_from": "the Materials Project"}, {"formula": "CaAuSn", "space_group": "Pnma", "share_of_atoms": 0.214, "formation_energy_eV_per_atom": -0.802, "structure_is_from": "the Materials Project"}], "energy_above_that_mixture_meV_per_atom": 24}, "notes_on_the_results": {"notes": ["DFT reaches this structure both by itself and after a learned potential has taken the relaxation's first steps. No distortion of lower symmetry was looked for, except any that an order of spins or orbitals brings, so the crystal may be unstable against one.", "No lower state came from starting with parallel spins."]}, "run_times": {"relaxation_and_ground_state": ["The learned potential PET-MAD, first guess at the structure, which DFT may not use (12 atoms): 14 s on 4 vCPUs (AMD EPYC).", "r²SCAN single point, 3 runs (12 atoms): from 17 s (135 k-points, light settings) to 19 s (36 k-points, spin-polarised) on 4 vCPUs (AMD EPYC), summing to 54 s.", "r²SCAN single point, 3 runs (12 atoms): from 8 s (135 k-points, spin-polarised, light settings) to 19 s (405 k-points) on 16 vCPUs (AMD EPYC), summing to 36 s.", "r²SCAN relaxation, 2 runs (12 atoms): 12 s (72 k-points, 5 steps) and 28 s (160 k-points, 8 steps) on 16 vCPUs (AMD EPYC).", "r²SCAN single point with band energies (12 atoms, 200 k-points, bands at 241 k-points): 17 s on 16 vCPUs (AMD EPYC).", "r²SCAN single point with density of states (12 atoms, 72 k-points, 576-point k-mesh for the density of states): 11 s on 16 vCPUs (AMD EPYC).", "r²SCAN+SOC single point with density of states (12 atoms, 72 k-points, 576-point k-mesh for the density of states): 70 s on 16 vCPUs (AMD EPYC).", "Together these used 51 vCPU-minutes."]}}